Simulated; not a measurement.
{"reaction": "[Zn(H₂O)₆]²⁺ + C₃H₅O₃⁻ ⇌ [Zn(C₃H₅O₃)(H₂O)₅]⁺ + H₂O", "what": "Binding of C₃H₅O₃⁻, to give Zn(II) with 1 × L-lactate, at a net charge of +1", "ligand": {"name": "L-lactate", "as_a_neutral_molecule": "C₃H₆O₃", "SMILES_without_its_movable_protons,_and_with_its_donors_numbered": "[O-:1][C@@H](C)C([O-:2])=[O:3]"}, "about": "An equilibrium in water at 25 °C and infinite dilution, of the sort that decides what wet etches, cleans and polishes dissolve and keep in solution. A complex here has one central atom, and is given in its lowest form found, with whatever number of bound waters that has. Ions and ligands are crossed to fill series, so many of these species would really precipitate, polymerise or react further, or form too slowly to be seen, and none of that is considered.", "series": ["Binding of C₃H₅O₃⁻, to give M(II) with 1 × L-lactate, at a net charge of +1", "Binding of L, with a charge of −1, to give Zn(II) with 1 × L, at a net charge of +1", "Binding of C₃H₅O₃⁻, to give Zn(II) with n × L-lactate, at a net charge of +2 − n"], "method": {"solvent": "There are two models of the water, both inside a continuum. The fuller one gives each solute 12 explicit outer waters, beyond any that are bound to its centre. The other has no outer waters. The continuum has no hydrogen bonds, and hydrates small or highly charged ions too weakly, so without outer waters a reaction that neutralises charge is often too favourable by many powers of ten.", "structures": "The learned potential OrbMol-v2, with a cheap continuum and corrections from DFT, searched the number of bound waters, the donors, the protons' places, the shape and the conformation. The lowest forms were then relaxed in B3LYP-D4 by PySCF, in C-PCM water with SMD's radii, with def2-SVP on H to F, def2-TZVP on heavier atoms (less the main groups' f functions), and diffuse functions on N, chalcogens and halogens. They were ranked by their free energy in ωB97M-V, the main method, less 8 kJ/mol for each bound water, which is our estimate of its gain from outer waters. The lowest was given outer waters, as were any close second and any likely form with one or two more bound waters, which may last only among outer ones. The lowest of those was then taken, by that method and the potential's vibrations, or by DFT's own where those were in doubt. It's used in every method. The model with no outer waters uses the form from which that cluster was begun, which needn't be its own lowest. Except under its clusters, a species is described below as it is with no outer waters.", "outer_waters": "The learned potential searched about 250 arrangements of the outer waters on that form, and B3LYP-D4 relaxed the whole of the likeliest cluster in which the solute keeps its protons and ligands. Its vibrations are from one-sided differences of DFT's forces, less the potential's estimate of their anharmonic error. A solute X has the chemical potential of X(H₂O)₁₂, less that of (H₂O)₁₂ at a twelfth of the liquid's concentration. One minimum so stands for the liquid's many arrangements. Bound waters may come off as it relaxes, which leaves more than 12 outer ones, and those further ones are subtracted at water's own chemical potential. The solute's conformation isn't searched again among the waters, so it may keep an inner hydrogen bond that they would really open. A free ligand, or an ion with only water's ligands, usually has the mean of two or three independent searches. Any CCSD(T) value with outer waters is ωB97M-V's, plus what CCSD(T) changes in the reaction without them, in which each proton is for this counted as H₃O⁺ less H₂O. There is none if a species has another form among the waters.", "free_energies": "All methods share the terms for nuclear motion: a rigid rotor with B3LYP-D4's unscaled harmonic vibrations, from differences of its forces, with Grimme's free-rotor entropy for modes under about 100 cm⁻¹. Small imaginary wavenumbers, which waters' nearly free turns often give, count as real. The terms include the spin's multiplicity and the symmetry number, which for a complex and its clusters is that of its donors on the nearest ideal polyhedron, halved if it's chiral and its ligand isn't. A linear complex has the whole molecule's, if that is larger. Other forms, conformers and orbital degeneracy aren't counted. Solutes are at 1 mol/L, and water is the pure liquid.", "energies": "Final energies are single points by PySCF, in the def2-TZVPD basis with density fitting, in SMD's continuum of water at 25 °C, with SMD18's radii for Br and I and at least 2 Å for each metal. Elements past Kr have def2's scalar-relativistic core potentials, and there is no other relativity, no spin–orbit coupling and no counterpoise correction. The second continuum is C-PCM, with 1.2 times the van der Waals radii (1.32 Å for H, and at least 2.4 Å for metals) and no surface tensions. The values in a vacuum are on the same structures. There most ions with two or more negative charges don't bind their last electrons, which only the basis holds in. CCSD(T) is a composite estimate of its basis limit in a vacuum, with ωB97M-V's solvation energy added: Hartree–Fock in quadruple zeta, MP2's correlation extrapolated from triple and quadruple zeta (both by PySCF), and Psi4's DLPNO-CCSD(T) less its local MP2 in triple zeta, with its normal cut-offs, but for a tight one on pairs and looser ones on triples. The bases are jun-cc-pV(n+d)Z for H, B to F and Al to Cl, cc-pwCVnZ for the d block, and aug-cc-pwCVnZ less its highest diffuse shell for the heavier p block, with core potentials from Cu on. The d block's outer cores and the heavier p block's d shells are correlated, and other cores are frozen. On 14 small reactions of ours, the local approximation was 0.014 eV (0.6% of their mean size) from canonical CCSD(T) on average, and at most 0.04 eV (3%), and bound every complex a little too weakly.", "water": "With outer waters, a water molecule's chemical potential is the step from (H₂O)₁₂ to (H₂O)₁₃, by the means of about 16 searches of each. Without them, it's that of one molecule in the continuum, at 55.34 mol/L.", "properties": "Charges, spins and Wiberg's bond orders are of ωB97M-V's orbitals in SMD, in intrinsic atomic orbitals that are built on the free atoms' Hartree–Fock orbitals. The frontier levels are that calculation's too, where the lowest empty one is often a diffuse state, and the dipole is about the centre of mass.", "tests": "Of 464 species that were searched again with twice the starts, 13 came out over 14 kJ/mol lower with outer waters, which is 2.5 powers of ten in a constant, and 13 as much higher. The largest fall was 25 kJ/mol. Of 925 searches of outer waters on ions that had several, 1 ended over 25 kJ/mol above their middle one, or the lower of two. Such a stray is left out, but wouldn't be noticed in a complex with a ligand, which nearly always has only one. In 189 reactions with no outer waters, ωB97M-V/def2-QZVPPD was 2.9 kJ/mol from the main method on average (4.2% of their free energies' mean size). In 189 reactions with no outer waters, ωB97M-V by Psi4 was 0.9 kJ/mol from the main method on average (1.3% of their free energies' mean size).", "runs": "The runs below include those on rival forms, whose warnings needn't apply to the forms that are used."}, "results": [{"model": "with 12 outer waters", "equation": "[Zn(H₂O)₆]²⁺ + C₃H₅O₃⁻ ⇌ [Zn(C₃H₅O₃)(H₂O)₅]⁺ + H₂O", "known_error": "Against 553 binding constants that were measured, or follow from measured constants, ωB97M-V's values with 12 outer waters were 2.5 powers of ten off on average (50% of their mean size), with a mean error of +1.8. The other methods' average misses were: PBE0-D3(BJ) 3.3, r²SCAN-D4 2.9, CCSD(T) 2.5 (on 131). Between like-charged cases that differ only in the ion or the ligand, the 2741 changes were off by 67% of their measured mean size, and 92% of the 1754 of a power of ten or more had the right sign. Within one oxidation state, the 2708 changes were off by 67% of their measured mean size, and 92% of the 1736 of a power of ten or more had the right sign. The check of ωB97M-V, whose marks were 2 powers of ten, 50% and 85%, was missed. For the 172 with a ligand that we class, like this one, as binding by two donors, the mean error was +2.3, with a standard deviation of 1.8. For the 137 with this case's charges, the mean error was +1.3, with a standard deviation of 2.0. For the 45 with this ion, the mean error was +2.7, with a standard deviation of 2.1. For the 6 with this ligand, the mean error was +2.2, with a standard deviation of 1.1.", "scatter": "Independent searches of one solute's outer waters scatter by about 6 kJ/mol, which here is a standard deviation of about 1.3 in the value.", "log₁₀ K of binding": {"ωB97M-V": 4.0, "PBE0-D3(BJ)": 4.7, "r²SCAN-D4": 4.3, "CCSD(T)": 4.3}, "agreement": "The 4 methods agree in sign, and span 0.7, or 18% of ωB97M-V's value. They share the structures and the model of the water, whose errors aren't in that spread."}, {"model": "with no outer waters", "equation": "[Zn(H₂O)₆]²⁺ + C₃H₅O₃⁻ ⇌ [Zn(C₃H₅O₃)(H₂O)₅]⁺ + H₂O", "known_error": "Against 553 binding constants that were measured, or follow from measured constants, ωB97M-V's values with no outer waters were 9.3 powers of ten off on average (185% of their mean size), with a mean error of +9.3. The other methods' average misses were: PBE0-D3(BJ) 10.0, r²SCAN-D4 10.1, LC-ωPBE-D3(BJ) 10.4, CCSD(T) 9.1 (on 188). Between like-charged cases that differ only in the ion or the ligand, the 2741 changes were off by 121% of their measured mean size, and 93% of the 1754 of a power of ten or more had the right sign. Within one oxidation state, the 2708 changes were off by 120% of their measured mean size, and 93% of the 1736 of a power of ten or more had the right sign. The check of ωB97M-V, whose marks were 2 powers of ten, 50% and 85%, was missed. For the 172 with a ligand that we class, like this one, as binding by two donors, the mean error was +9.8, with a standard deviation of 4.6. For the 137 with this case's charges, the mean error was +7.7, with a standard deviation of 4.2. For the 45 with this ion, the mean error was +8.0, with a standard deviation of 5.3. For the 6 with this ligand, the mean error was +6.3, with a standard deviation of 2.4.", "log₁₀ K of binding": {"ωB97M-V": 5.1, "PBE0-D3(BJ)": 5.4, "r²SCAN-D4": 5.6, "LC-ωPBE-D3(BJ)": 5.1, "CCSD(T)": 5.4}, "agreement": "The 5 methods agree in sign, and span 0.5, or 10% of ωB97M-V's value. They share the structures and the model of the water, whose errors aren't in that spread.", "in_another_continuum": {"ωB97M-V in C-PCM": 8.8}}], "free_energy's_parts_kJ_per_mol": {"ωB97M-V energy in a vacuum": -820.7, "ωB97M-V SMD solvation": 768.0, "B3LYP-D4 nuclear motion, with spin and symmetry": 23.7, "total with no outer waters": -28.9, "ωB97M-V change to the model with outer waters": 6.2, "total with 12 outer waters": -22.7}, "species": [{"species": "[Zn(H₂O)₆]²⁺", "spin": "singlet", "coordination_number": 6, "shape": "octahedral", "bonds_to_the_centre": [{"donor": "H₂O", "B3LYP-D4_lengths_Å": [2.12, 2.12, 2.121, 2.125, 2.128, 2.128], "ωB97M-V_bond_orders": [0.11, 0.11, 0.11, 0.11, 0.11, 0.11]}], "ωB97M-V_charges_e": {"Zn": 1.58, "H₂O, on average": 0.07}, "most_positive_proton": {"on": "O", "ωB97M-V_charge_e": 0.436, "B3LYP-D4_bond_length_Å": 0.971}, "ωB97M-V_levels_eV": {"highest filled": -12.048, "lowest empty": 0.319}, "ωB97M-V_dipole_D": 6.14, "ωB97M-V_SMD_solvation_energy_kJ_per_mol": -912.2, "CCSD_T1_diagnostic": 0.0096, "B3LYP-D4_zero_point_energy_kJ_per_mol": 382.4, "B3LYP-D4_symmetric_stretch_of_the_bonds_to_the_centre_cm⁻¹": 347, "symmetry_number": 24, "searched": {"relaxations by the learned potential": 264, "constitutions ranked by DFT": 9, "forms that DFT began to relax": 6}, "other_forms": [{"form": "[Zn(H₂O)₅]²⁺", "spin": "singlet", "shape": "trigonal bipyramidal", "donors": {"H₂O": 5}, "free_energy_above_it_with_no_outer_waters_kJ_per_mol": {"ωB97M-V": 15.4, "PBE0-D3(BJ)": 12.4, "r²SCAN-D4": 18.5, "LC-ωPBE-D3(BJ)": 10.0}}], "its_clusters_with_outer_waters": [{"hydrogen_bonds_given_to_the_outer_waters": 12, "hydrogen_bonds_taken_from_them": 5, "ωB97M-V_charge_on_them_e": 0.56, "B3LYP-D4_bonds_to_the_centre_Å": {"H₂O": [2.102, 2.126, 2.15, 2.161, 2.169, 2.171]}, "ωB97M-V_chemical_potential_less_that_with_no_outer_waters_kJ_per_mol": -14.2}, {"hydrogen_bonds_given_to_the_outer_waters": 12, "hydrogen_bonds_taken_from_them": 5, "ωB97M-V_charge_on_them_e": 0.54, "B3LYP-D4_bonds_to_the_centre_Å": {"H₂O": [2.125, 2.137, 2.139, 2.141, 2.162, 2.184]}, "ωB97M-V_chemical_potential_less_that_with_no_outer_waters_kJ_per_mol": -15.3}, {"hydrogen_bonds_given_to_the_outer_waters": 11, "hydrogen_bonds_taken_from_them": 4, "ωB97M-V_charge_on_them_e": 0.56, "B3LYP-D4_bonds_to_the_centre_Å": {"H₂O": [2.119, 2.123, 2.126, 2.138, 2.162, 2.198]}, "ωB97M-V_chemical_potential_less_that_with_no_outer_waters_kJ_per_mol": -17.9}]}, {"species": "C₃H₅O₃⁻", "spin": "singlet", "the_ligands'_movable_protons_are_on": {"alcohol O": 1}, "most_positive_proton": {"on": "O", "ωB97M-V_charge_e": 0.384, "B3LYP-D4_bond_length_Å": 0.98}, "ωB97M-V_most_negative_donor's_charge_e": -0.77, "ωB97M-V_levels_eV": {"highest filled": -9.584, "lowest empty": 1.134}, "ωB97M-V_dipole_D": 5.83, "ωB97M-V_SMD_solvation_energy_kJ_per_mol": -272.2, "CCSD_T1_diagnostic": 0.0152, "B3LYP-D4_zero_point_energy_kJ_per_mol": 213.9, "symmetry_number": 1, "searched": {"relaxations by the learned potential": 132, "constitutions ranked by DFT": 2, "forms that DFT began to relax": 1}, "its_clusters_with_outer_waters": [{"hydrogen_bonds_given_to_the_outer_waters": 1, "hydrogen_bonds_taken_from_them": 5, "ωB97M-V_charge_on_them_e": -0.31, "ωB97M-V_chemical_potential_less_that_with_no_outer_waters_kJ_per_mol": -4.3}, {"hydrogen_bonds_given_to_the_outer_waters": 1, "hydrogen_bonds_taken_from_them": 6, "ωB97M-V_charge_on_them_e": -0.35, "ωB97M-V_chemical_potential_less_that_with_no_outer_waters_kJ_per_mol": -0.4}, {"hydrogen_bonds_given_to_the_outer_waters": 0, "hydrogen_bonds_taken_from_them": 6, "ωB97M-V_charge_on_them_e": -0.38, "ωB97M-V_chemical_potential_less_that_with_no_outer_waters_kJ_per_mol": -7.4}]}, {"species": "[Zn(C₃H₅O₃)(H₂O)₅]⁺", "spin": "singlet", "coordination_number": 6, "shape": "octahedral", "opposite_each_other": ["H₂O and H₂O", "H₂O and H₂O", "H₂O and carboxyl O of C₃H₅O₃"], "bonds_to_the_centre": [{"donor": "carboxyl O of C₃H₅O₃", "B3LYP-D4_lengths_Å": [2.057], "ωB97M-V_bond_orders": [0.14]}, {"donor": "H₂O", "B3LYP-D4_lengths_Å": [2.125, 2.14, 2.141, 2.149, 2.154], "ωB97M-V_bond_orders": [0.12, 0.11, 0.1, 0.1, 0.1]}], "ωB97M-V_charges_e": {"Zn": 1.57, "C₃H₅O₃": -0.8, "H₂O, on average": 0.05}, "the_ligands'_movable_protons_are_on": {"alcohol O": 1}, "most_positive_proton": {"on": "O", "ωB97M-V_charge_e": 0.434, "B3LYP-D4_bond_length_Å": 0.971}, "ωB97M-V_levels_eV": {"highest filled": -10.265, "lowest empty": 0.37}, "ωB97M-V_dipole_D": 17.76, "ωB97M-V_SMD_solvation_energy_kJ_per_mol": -385.5, "CCSD_T1_diagnostic": 0.012, "B3LYP-D4_zero_point_energy_kJ_per_mol": 539.6, "symmetry_number": 4, "searched": {"relaxations by the learned potential": 176, "constitutions ranked by DFT": 31, "forms that DFT began to relax": 9}, "other_forms": [{"form": "[Zn(C₃H₅O₃)(H₂O)₄]⁺", "spin": "singlet", "shape": "octahedral", "donors": {"alcohol OH of C₃H₅O₃": 1, "carboxyl O of C₃H₅O₃": 1, "H₂O": 4}, "the_ligands'_movable_protons_are_on": {"alcohol O, bound to the centre": 1}, "free_energy_above_it_with_no_outer_waters_kJ_per_mol": {"ωB97M-V": -9.4, "PBE0-D3(BJ)": -6.4, "r²SCAN-D4": -3.7, "LC-ωPBE-D3(BJ)": -12.4}}, {"form": "[Zn(C₃H₅O₃)(H₂O)₃]⁺", "spin": "singlet", "shape": "trigonal bipyramidal", "donors": {"alcohol OH of C₃H₅O₃": 1, "carboxyl O of C₃H₅O₃": 1, "H₂O": 3}, "the_ligands'_movable_protons_are_on": {"alcohol O, bound to the centre": 1}, "free_energy_above_it_with_no_outer_waters_kJ_per_mol": {"ωB97M-V": -0.5, "PBE0-D3(BJ)": -1.5, "r²SCAN-D4": 7.5, "LC-ωPBE-D3(BJ)": -9.8}}], "B3LYP-D4_harmonic_wavenumbers_cm⁻¹": "16 31 45 56 72 88 89 92 100 115 128 130 133 140 145 149 159 215 224 240 259 293 297 314 324 337 400 404 409 411 419 421 437 534 542 550 557 565 601 664 770 849 927 984 1037 1109 1136 1231 1336 1351 1378 1428 1442 1463 1573 1576 1577 1579 1585 1617 3025 3035 3085 3123 3138 3650 3748 3749 3750 3751 3797 3825 3825 3826 3827", "B3LYP-D4_atoms_Å": "Zn 0.000 0.000 0.000; O -1.837 -2.383 3.479; C -0.740 -1.645 4.007; C 0.264 -2.580 4.678; C -0.084 -0.799 2.908; O -0.589 -0.917 1.745; O 0.879 -0.059 3.212; H -1.121 -0.926 4.756; H 0.712 -3.264 3.940; H -0.247 -3.176 5.449; H 1.065 -2.003 5.163; O -1.511 1.514 0.247; O -1.463 -1.122 -1.087; O 0.607 0.891 -1.848; O 1.512 1.138 0.966; O 1.376 -1.606 -0.383; H 1.013 1.769 -1.763; H 2.188 -1.336 -0.844; H 1.317 2.088 0.991; H -1.748 1.672 1.176; H -1.100 -1.692 -1.784; H 1.678 -2.047 0.428; H -1.274 2.386 -0.108; H -1.891 -2.142 2.535; H -0.105 0.998 -2.500; H 1.390 0.804 1.905; H -2.136 -0.577 -1.525", "forms_compared_with_outer_waters": {"about": "Each is from its own search, and as DFT left it. Their free energies are by ωB97M-V and the learned potential's vibrations, and are unsure by about 10 kJ/mol. ", "forms": [{"form": "[Zn(C₃H₅O₃)(H₂O)₅]⁺", "spin": "singlet", "shape": "octahedral", "donors": {"carboxyl O of C₃H₅O₃": 1, "H₂O": 5}, "the_ligands'_movable_protons_are_on": {"alcohol O": 1}, "free_energy_kJ_per_mol": 0}, {"form": "[Zn(C₃H₅O₃)(H₂O)₄]⁺", "spin": "singlet", "shape": "octahedral", "donors": {"alcohol OH of C₃H₅O₃": 1, "carboxyl O of C₃H₅O₃": 1, "H₂O": 4}, "the_ligands'_movable_protons_are_on": {"alcohol O, bound to the centre": 1}, "free_energy_kJ_per_mol": 3}]}, "its_clusters_with_outer_waters": [{"hydrogen_bonds_given_to_the_outer_waters": 10, "hydrogen_bonds_taken_from_them": 6, "ωB97M-V_charge_on_them_e": 0.33, "B3LYP-D4_bonds_to_the_centre_Å": {"carboxyl O of C₃H₅O₃": [2.05], "H₂O": [2.098, 2.162, 2.164, 2.176, 2.183]}, "ωB97M-V_chemical_potential_less_that_with_no_outer_waters_kJ_per_mol": -22.6}], "the_first_cluster's_B3LYP-D4_atoms_Å": "Zn 0.000 0.000 0.000; O -2.276 -2.253 3.321; C -1.157 -1.618 3.933; C -0.198 -2.635 4.554; C -0.415 -0.710 2.942; O -0.681 -0.881 1.721; O 0.409 0.130 3.398; H -1.565 -0.969 4.723; H 0.230 -3.287 3.777; H -0.739 -3.258 5.282; H 0.625 -2.123 5.076; O -1.304 1.688 0.360; O -1.584 -1.165 -0.947; O 0.483 0.870 -1.847; O 1.586 0.945 1.124; O 1.330 -1.662 -0.449; H 1.438 1.078 -1.981; H 2.259 -1.376 -0.298; H 1.694 1.905 0.928; H -1.262 1.994 1.311; H -1.440 -1.185 -1.922; H 1.183 -2.455 0.137; H -1.062 2.488 -0.176; H -2.017 -2.646 2.458; H 0.191 0.293 -2.589; H 1.263 0.823 2.056; H -2.440 -0.699 -0.790; O 3.118 1.580 -1.869; H 3.542 0.886 -1.312; H 3.685 1.703 -2.644; O -1.124 2.500 2.910; H -0.503 1.816 3.227; H -1.981 2.278 3.353; O -4.196 -0.395 2.608; H -4.021 -0.156 1.670; H -3.519 -1.077 2.836; O 0.805 -3.830 1.051; H 1.094 -4.643 0.611; H -0.180 -3.816 0.957; O -0.490 3.948 -0.907; H 0.463 3.832 -0.676; H -0.522 3.901 -1.874; O -3.480 1.758 4.095; H -4.190 2.414 4.027; H -3.786 0.984 3.550; O 1.336 -2.776 -2.979; H 1.363 -2.424 -2.055; H 1.077 -3.706 -2.887; O -1.873 -3.399 0.734; H -2.476 -4.063 0.367; H -1.826 -2.673 0.070; O -3.626 0.374 -0.028; H -4.306 0.824 -0.551; H -2.891 1.027 0.094; O -0.630 -1.013 -3.509; H -1.013 -0.992 -4.399; H 0.046 -1.739 -3.498; O 2.057 3.365 -0.066; H 2.555 2.874 -0.762; H 2.658 4.051 0.262; O 3.689 -0.325 0.008; H 4.483 -0.564 0.509; H 3.097 0.166 0.629"}], "run_times": ["a search by a learned potential (OrbMol-v2, with a cheap continuum), with single points by B3LYP-D4 in C-PCM water in PySCF, 3 runs (3 to 22 atoms): 18 to 226 s each on 8 vCPUs (AMD EPYC).", "relaxation of the likeliest forms by B3LYP-D4 in C-PCM water, in PySCF, 2 runs (19 to 27 atoms): 412 to 910 s each on 8 vCPUs (AMD EPYC).", "a search by a learned potential (OrbMol-v2, with a cheap continuum), with single points and forces by B3LYP-D4 in C-PCM water in PySCF, 2 runs (19 to 27 atoms): 164 to 785 s each on 8 vCPUs (AMD EPYC).", "relaxation of the likeliest forms by B3LYP-D4 in C-PCM water, in PySCF, 2 runs (3 to 11 atoms): 17 to 46 s each on 4 vCPUs (AMD EPYC).", "vibrations by B3LYP-D4 in C-PCM water, in PySCF, 2 runs (3 to 11 atoms): 5 to 102 s each on 4 vCPUs (AMD EPYC, Intel Xeon).", "def2-TZVPD single points in PySCF, in four functionals in SMD water, and in ωB97M-V also in C-PCM and a vacuum, 9 runs (3 to 27 atoms): 11 to 1,377 s each on 4 vCPUs (AMD EPYC, Intel Xeon).", "vibrations by B3LYP-D4 in C-PCM water, in PySCF, 5 runs (16 to 27 atoms): 155 to 1,043 s each on 16 vCPUs (AMD EPYC).", "a search of outer waters by a learned potential (OrbMol-v2, with a cheap continuum), 8 runs (47 to 63 atoms): 733 to 1,294 s each on 32 vCPUs (AMD EPYC).", "relaxation with outer waters by B3LYP-D4 in C-PCM water, in PySCF, 7 runs (47 to 60 atoms): 495 to 947 s each on 16 vCPUs (AMD EPYC).", "vibrations with outer waters by B3LYP-D4 in C-PCM water, in PySCF, 12 runs (47 to 63 atoms): 1,635 to 3,691 s each on 32 vCPUs (AMD EPYC, Intel Xeon).", "def2-TZVPD single points in PySCF, in three functionals in SMD water, 6 runs (47 to 55 atoms): 675 to 1,275 s each on 16 vCPUs (AMD EPYC, Intel Xeon).", "def2-TZVPD single points in PySCF, in three functionals in SMD water, 2 runs (60 to 63 atoms): 977 to 1,131 s each on 32 vCPUs (AMD EPYC).", "relaxation with outer waters by B3LYP-D4 in C-PCM water, in PySCF (63 atoms): 710 s on 32 vCPUs (AMD EPYC)."]}